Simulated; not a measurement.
{"formula": "CoGeO3", "space_group": "R-3", "property": "refractive index and optical absorption", "method": {"name": "r²SCAN+U by independent particles, moved to HSE06's gap, without excitons, local fields, phonons or spin–orbit coupling", "program": "dft", "known_error": "We have no test on magnets, and in our tests on 54 other crystals with direct gaps over 1.2 eV, it missed the refractive index measured below the gap by 3% on average."}, "notes": ["In a magnet one shift for all transitions is crude, and those within an ion's own shell, which colour many such crystals, are missing.", "The onsets share the error of HSE06's gap. In our tests on 44 magnetic insulators of 3d metals, HSE06 missed the measured gap, mostly an edge of absorption, by 0.7 eV on average, and was usually too wide.", "The remaining notes are on the crystal's structure and ground state.", "In our tests on oxides, the gap in r²SCAN with a U missed measured ones by 0.5 eV on average, and was about as often too wide as too narrow.", "r²SCAN+U can choose the wrong magnetic order, or give one to a crystal that really has none."], "structure": {"cell": {"a": 4.967, "c": 13.887}, "sites": [["Co", "6c", 0, 0, 0.1382], ["Ge", "6c", 0, 0, 0.3451], ["O", "18f", 0.0161, 0.3764, 0.924]], "relaxed_in": "r²SCAN+U (U = 2.3 eV on Co)", "starting_structure": "a calculated one from the Alexandria database"}, "values": {"refractive_index_at_long_wavelengths": 1.98, "electronic_permittivity": 3.9, "refractive_index_at_589_nm": 2.01, "refractive_index_at_589_nm_by_polarisation": {"across c": 2.02, "along c": 2.0}, "birefringence_at_long_wavelengths": 0.022, "birefringence_at_589_nm": 0.022, "abbe_number": 37, "onset_of_direct_absorption_at_1_per_μm_eV": 4.25, "onset_above_band_gap_eV": 0.32, "onset_of_direct_absorption_at_10_per_μm_eV": 5.02, "direct_absorption_at_589_nm_per_μm": 0, "efficiency_of_an_ideal_solar_cell_0.5_μm_thick_by_direct_absorption_percent": 0.0}, "ground_state": {"method": "r²SCAN+U", "program": "dft", "energy_above_hull_meV_per_atom": 4, "magnetic_order": "antiferromagnetic"}, "notes_on_the_results": {"notes": ["Every transition is moved up by 0.81 eV, which makes the least direct gap 3.97 eV, as in HSE06. The band gap in HSE06 is 3.93 eV, and without phonons nothing is absorbed between the two.", "The transition across r²SCAN+U's least direct gap is weak: its Kane energy 2|p|²/m is 0.06 eV, as a mean over polarisations (0.09 across c and 0.00 along c). That is summed over the 2 transitions within about 0.03 eV of the lowest. The first transition at that point whose mean Kane energy is 1 eV or more lies 1.22 eV higher.", "Some polarisation reaches 1 per μm at 4.24 eV, and at 4.51 eV all of them do, a spread of 0.28 eV. By axis, it is first reached at 4.24 eV across c and 4.51 eV along c. In between, the strongest absorption falls back to 1.3 per μm, at 4.46 eV.", "Up to 11 eV, the mean ε₂, smoothed by 0.1 eV, has a peak of 3.8 at 7.5 eV."]}, "run_times": {"this_property": ["HSE06 single point with band energies (20 atoms, 32 k-points, bands at 1 k-point, spin-polarised): 34 s on 16 vCPUs (AMD EPYC).", "r²SCAN+U single point with independent-particle optics (20 atoms, 256 k-points, 167 bands, k·p interpolation between the k-points, spin-polarised): 83 s on 16 vCPUs (AMD EPYC).", "r²SCAN+U single point with independent-particle optics (20 atoms, 256 k-points, 1 k-point for the optics, 49 empty bands, spin-polarised): 25 s on 16 vCPUs (AMD EPYC).", "Together these used 38 vCPU-minutes."]}}